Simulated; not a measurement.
{"formula": "BaRh2P2", "space_group": "I4/mmm", "property": "orbital make-up of the electronic states", "method": {"name": "r²SCAN, with Löwdin's projections of the states", "program": "our DFT code", "known_error": "In our tests on 61 crystals, our DFT code and VASP agreed within 0.05 eV on a centre and 1 point on a share nine times in ten, but another choice of orbitals often changes a share by 10 to 60% of itself, and typically moves a centre by 0.1 eV, or by 0.3 for an early metal's d and 0.7 for a metal's p."}, "notes": ["Our DFT code projects the states on free atoms' orbitals, made orthogonal by Löwdin's method, and our own script averages over energy, so counts and shares are approximate.", "A shell's centre is the mean energy of the middle 80% of its filled states, over all its element's atoms, and its marks are the means around their 10% and 90% points. Its count includes its share of the bonds, so a formally empty shell has one too.", "Energies are from the Fermi level, and states are counted down to −12 eV, or −17 for Ba 5p and P 3p. A shell may have gaps between its marks, so its centre is a mean and needn't be a level. Weight in a distant band can pull a mark far out, and the centre too.", "Densities of states are of both spins, and are converged to about 5%, except beside narrow peaks and in dips. Those at the Fermi level are averaged over about 0.1 eV, so beside a steep edge they take in its tail.", "The rest of the states lies in shells that aren't named, such as most elements' outer s, or in no orbital, as between the atoms. Most metals' empty p shells aren't projected on, so their neighbours' counts and shares take in part of that weight.", "The empty d shell of Ba is projected on for the shares, and not for the counts.", "The d shell of Ba is wide enough to take in part of the neighbours' states, so its weight at the Fermi level can be too high.", "These states are calculated without spin–orbit coupling, which would split Ba 5p."], "values": {"filled_shells": {"Ba 5p": {"electrons_per_atom": 6.0, "centre_eV": -14.18, "lower_mark_eV": -14.7, "upper_mark_eV": -13.2}, "Rh 4d": {"electrons_per_atom": 8.3, "centre_eV": -3.9, "lower_mark_eV": -6.2, "upper_mark_eV": -1.8}, "P 3p": {"electrons_per_atom": 3.8, "centre_eV": -4.55, "lower_mark_eV": -6.5, "upper_mark_eV": -1.3}}, "states_at_the_fermi_level_per_eV_per_atom": 0.65, "mean_states_per_eV_per_atom_in_ranges_from_the_fermi_level": {"−1.5 to 0 eV": 0.31, "−0.3 to 0 eV": 0.52, "0 to 0.3 eV": 0.84, "0 to 1.5 eV": 0.7}, "shares_at_the_fermi_level_percent": {"Rh 4d": 43, "P 3p": 26, "Ba 5d": 21, "the rest": 10}, "states_at_the_fermi_level_per_eV_per_atom_of_its_element": {"Ba 5d": 0.67, "Rh 4d": 0.7, "P 3p": 0.41}}, "structure": {"cell": {"a": 3.937, "c": 12.796}, "sites": [["Ba", "2a", 0, 0, 0], ["Rh", "4d", 0, 0.5, 0.25], ["P", "4e", 0, 0, 0.3496]], "relaxed_in": "r²SCAN", "starting_structure": "a calculated one from the Materials Project"}, "ground_state": {"method": "r²SCAN", "program": "our DFT code", "energy_above_hull_meV_per_atom": 0, "magnetic_order": "none"}, "notes_on_the_results": {"notes": ["Within 1.5 eV of the Fermi level the density of states, per eV and atom and averaged over about 0.1 eV, is highest (0.99) at +0.35 eV. It stays above half of that from −0.18 to +1.23 eV. Within 1.5 eV of the Fermi level it is lowest (0.20) at −0.80 eV."]}, "run_times": {"this_property": ["Our DFT code, r²SCAN single point with density of states, 2 runs (5 atoms, 10×10×10 k-mesh, 18×18×18 k-mesh for the density of states): 10 to 15 s each on 16 vCPUs.", "Of these, the runs added for the analysis of the shells used 2.7 vCPU-minutes.", "Of these, the runs added for the analysis of the Fermi level used 4.0 vCPU-minutes."]}}